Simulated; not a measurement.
{"formula": "La4GeSb2Se", "space_group": "P2/m", "property": "surface energy and work function", "of": {"face": "(0 0 1)", "termination": "half a plane of GeSe, with 2 La at 1.75 Å beneath it as cut"}, "method": {"name": "r²SCAN+rVV10 on a slab", "program": "dft", "known_error": "In our r²SCAN tests, work functions were 0.2 eV too low on average and up to 0.7 (37 faces of 16 crystals), and five elements' mean surface energies within 21% of measurement; compounds' are untested."}, "notes": ["The surface stress is rough: in our test on one face of a metal, it went from 0.8 to 1.9 N/m with the mesh and the thickness.", "The cut leaves half of one plane on each side, and a face that ends in a whole plane can have very different values.", "The cut breaks 8.6 La–Ge (3.09 to 3.11 Å) and 8.6 La–Se (3.14 to 3.16 Å) bonds per nm², for the two new faces together.", "The slab is bare and stoichiometric. A learned potential (PET-OMat) chose its cut and starting positions, from which r²SCAN+rVV10 relaxed it. A reconstruction may have been missed, and no other thickness was tried.", "The values leave out spin–orbit coupling."], "values": {"surface_energy_J_per_m2": 1.4, "work_function_eV": 4.36, "tensile_surface_stress_averaged_over_directions_N_per_m": -0.5, "outer_atoms_move_out_from_slab_middle_A": {"Ge": -0.33, "Se": -0.22}}, "structure": {"cell": {"a": 7.77, "b": 4.494, "c": 7.799, "beta": 109.35}, "sites": [["La", "2m", 0.2469, 0, 0.7604], ["La", "2n", 0.2421, 0.5, 0.2369], ["Ge", "1a", 0, 0, 0], ["Sb", "1f", 0, 0.5, 0.5], ["Sb", "1g", 0.5, 0, 0.5], ["Se", "1e", 0.5, 0.5, 0]], "relaxed_in": "r²SCAN+rVV10", "starting_structure": "a calculated one from the Alexandria database", "slab": {"atoms": 32, "thickness_A": 14.7, "surface_cell": {"a": 7.77, "b": 8.99, "gamma": 90.0}}}, "ground_state": {"method": "r²SCAN+rVV10", "program": "dft", "energy_above_hull_meV_per_atom": 19, "magnetic_order": "none"}, "run_times": {"this_property": ["The learned potential PET-OMat, first guess at the structure, which DFT may not use (8 atoms): 12 s on 4 vCPUs (AMD EPYC).", "The learned potential PET-OMat, screening and relaxations of candidate slabs, 4 runs (at most 112 atoms): from 26 s (1 face) to 2.5 min (14 faces) on 16 vCPUs (AMD EPYC), summing to 4.3 min.", "r²SCAN+rVV10 relaxation in a fixed cell, 3 runs (cell with vacuum): from 48 s (16 atoms, 36 k-points, 4 steps) to 3.7 min (32 atoms, 25 k-points, 5 steps) on 16 vCPUs (Intel Xeon), summing to 6.8 min.", "r²SCAN+rVV10 single point, 6 runs: from 47 s (8 atoms, 858 k-points) to 1.9 min (32 atoms, 49 k-points, cell with vacuum) on 16 vCPUs (Intel Xeon), summing to 8.8 min.", "r²SCAN+rVV10 single point with band energies (16 atoms, 78 k-points, bands at 21 k-points, cell with vacuum): 77 s on 16 vCPUs (Intel Xeon).", "Together these used 5.7 vCPU-hours.", "These runs were for 3 cuts of its faces together."]}}